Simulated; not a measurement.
{"formula": "CaNiAlSi2", "space_group": "I-4m2", "property": "optical response and colour of a metal", "method": {"name": "r²SCAN", "program": "dft", "known_error": "In our tests on 21 metals, its reflectance near 633 nm missed the measured one by 4 percentage points in the median, but by 19 to 28 in copper, TiN and AuAl₂, and in an earlier test by 38 in VN."}, "notes": ["The spectrum is that of independent particles, without local fields or spin–orbit coupling. The free electrons' damping isn't calculated, but taken as 0.1 eV. The transitions between bands are smeared by 0.1 eV, and their lifetimes, which would smooth peaks and dips, are left out.", "A reflectance is a flat surface's at normal incidence, and the colour is that of its mirror reflection in daylight. They and ε are means over polarisations. The film is free-standing and has that mean ε, and the sunlight is AM1.5G. The sphere is far smaller than the wavelength, and a value for a range is a mean over photon energy.", "The lowest plasmon is taken as the first energy at which ε₁ rises through zero with an ε₂ under 2, or under 5 if that zero is sharp. The strongest peak of energy loss can lie far higher. Over 8 eV ε₁ often grazes zero, so the plasmon can be many eV wide, and another zero could have counted. Its energy hasn't been tested against measurement."], "structure": {"cell": {"a": 3.981, "c": 10.347}, "sites": [["Ca", "2a", 0, 0, 0], ["Ni", "2c", 0, 0.5, 0.25], ["Al", "2d", 0, 0.5, 0.75], ["Si", "4e", 0, 0, 0.3845]], "relaxed_in": "r²SCAN", "starting_structure": "a calculated one from the Alexandria database"}, "values": {"unscreened_plasma_energy_of_free_electrons_eV": 4.31, "least_unscreened_plasma_energy_over_polarisations_eV": 3.57, "polarisation_of_plasmon_and_onset": "across c", "lowest_plasmon_eV": 16.17, "interband_onset_eV": 0.32, "reflectance_percent": {"450 nm": 44, "550 nm": 46, "633 nm": 45, "650 nm": 44}, "permittivity_at_633_nm": {"ε1": 6.6, "ε2": 16}, "interband_ε2": {"0.5 eV": 5.9, "0.75 eV": 14, "1 eV": 20, "1.25 eV": 18, "1.5 eV": 13, "2 eV": 16, "3 eV": 16, "5 eV": 10}, "colour_CIELAB": {"L*": 73, "a*": 0, "b*": 1, "C*": 1}, "sunlight_absorbed_by_an_opaque_piece_percent": 51, "daylight_through_a_10_nm_film_percent": 28, "width_of_hyperbolic_range_eV": 0.0, "absorption_of_a_small_sphere_in_water_um2_per_um3": {"400 to 700 nm": 13, "700 to 1350 nm": 7.0}, "mean_interband_ε2_from_800_to_2500_nm": 16}, "ground_state": {"method": "r²SCAN", "program": "dft", "energy_above_hull_meV_per_atom": 29, "magnetic_order": "none"}, "notes_on_the_results": {"notes": ["The free electrons' plasma energy is 4.31 eV (4.6 across c and 3.6 along c). The plasmon is given for light polarised across c, where the crystal conducts best. That polarisation's ε₁ first rises through zero at 1.39 eV, but with an ε₂ of 11 that is too damped to count as a plasmon. The lowest zero that is sharp, or has little loss, is the plasmon at 16.17 eV.", "Up to 8 eV, the mean ε₂ of the transitions between bands has local peaks of 20 at 1.1 eV and 16 at 1.8 eV. For light polarised across c, the ε₂ of the transitions between bands first reaches 1 at 0.32 eV. A clear window, in which it stays under 1 just above the plasmon, is looked for only where the plasmon lies under 5 eV.", "At 633 nm, by axis, ε is 7.7 + 13i across c and 4.3 + 22i along c. Depending on the polarisation, it reflects 40% across c and 53% along c, a contrast of 12 points by the unrounded values.", "Between 0.5 and 5 eV, a small sphere of it in water absorbs with its most prominent peak at 1.40 eV, where its cross-section for each volume is 9.7 μm² per μm³ and ε is 0.27 + 11i for the polarisation that absorbs most. By 5 eV that cross-section has risen further, to 50. The sphere's plasmon needs ε₁ near −3.5 and a small ε₂.", "From 0.63 eV to 1.39 eV, ε₁ is negative for one polarisation and positive for another, and that is the widest of several such stretches. But to count as hyperbolic it has to be larger in size than ε₂ in both, and no such range is 0.05 eV wide. Within that stretch it comes nearest at 0.67 eV, where ε is −18 + 25i across c and 4.9 + 6.8i along c."]}, "run_times": {"this_property": ["r²SCAN single point with independent-particle optics (5 atoms, 864 k-points, 36 empty bands, k·p interpolation between the k-points): 5.7 min on 4 vCPUs (AMD EPYC)."]}}